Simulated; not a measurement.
{"formula": "LaAu2Si2", "space_group": "I4/mmm", "property": "electron–phonon coupling and superconductivity", "method": {"name": "Harmonic phonons and their coupling to the electrons by linear response in PBEsol, with spin–orbit coupling, and then the isotropic Eliashberg equations, with an assumed μ* of 0.13, the conventional value (arXiv:cond-mat/9604124), which we take at the phonons' root mean square energy", "program": "dft", "known_error": "In our tests on 11 heavy superconductors it gave 0.4 to 3.4 times the measured transition temperatures, and typically 0.8 times."}, "notes": ["The mesh of phonons stands for a supercell 12 Å wide. The electrons' smearing of 0.4 eV, with which the phonons were calculated, can hide a weak charge-density wave. For the sums over the Fermi surface, the phonons and their coupling were interpolated onto a much denser mesh.", "A transition temperature of zero means that none was found down to 0.1 K.", "It's in PBEsol since the DFT code's linear response in r²SCAN doesn't take spin–orbit coupling."], "caution": "Some of these results are doubtful; see the notes after them.", "structure": {"cell": {"a": 4.374, "c": 10.238}, "sites": [["La", "2a", 0, 0, 0], ["Au", "4d", 0, 0.5, 0.25], ["Si", "4e", 0, 0, 0.3844]], "relaxed_in": "r²SCAN", "starting_structure": "a measured one from the Crystallography Open Database"}, "values": {"electron_phonon_coupling_lambda": 0.33, "lambda_by_the_element_that_moves": {"La": 0.06, "Au": 0.18, "Si": 0.09}, "three_lowest_branches_share_of_lambda_percent": 31, "most_strongly_coupled_share_of_the_zone_that_gives_half_of_lambda_percent": 42, "superconducting_temperature_K": 0.0, "superconducting_temperature_at_other_mu_star_K": {"0.10": 0.14, "0.16": 0}, "superconducting_temperature_anisotropic_K": 0.0, "sommerfeld_coefficient_with_phonon_enhancement_mJ_per_K2_per_mol_of_formula_units": 4.4, "states_of_both_spins_at_fermi_level_per_eV_per_atom": 0.28, "plasma_energy_eV": 4.7, "root_mean_square_fermi_speed_1e6_m_per_s": 0.76, "coupling_weighted_logarithmic_mean_phonon_energy_meV": 12, "coupling_weighted_root_mean_square_phonon_energy_meV": 20, "lambda_times_mean_square_phonon_energy_meV2": 130, "phonon_energy_below_which_half_of_lambda_lies_meV": 9.2, "highest_phonon_energy_meV": 52}, "ground_state": {"method": "r²SCAN", "program": "dft", "energy_above_hull_meV_per_atom": 0, "magnetic_order": "none"}, "notes_on_the_results": {"notes": ["The values aren't for the structure given, but for the one to which it relaxes again in PBEsol without spin–orbit coupling, where its volume is 2.7% smaller.", "With an eighth of the points on the mesh for the Fermi surface, λ comes out within 1%. The full mesh's density of states is within 3% of the converged one. The phonons' own mesh wasn't refined. At q = (0.5, 0, 0.5) in the reciprocal axes of the cell that is given, where a distortion would double the primitive cell, the phonons are merely interpolated, so an instability there could be missed."]}, "run_times": {"this_property": ["PBEsol single point, 2 runs (5 atoms): 8 s (972 k-points) and 9 s (128 k-points) on 4 vCPUs (AMD EPYC).", "PBEsol relaxation (5 atoms, 400 k-points, 6 steps): 9 s on 4 vCPUs (AMD EPYC).", "PBEsol+SOC DFPT electron–phonon coupling with its ground state, Boltzmann resistivity and Eliashberg equations (5 atoms, 432 k-points, 16-point q-mesh, 8,192-point fine k- and q-mesh): 2.6 h on 60 vCPUs (Intel Xeon).", "Together these used 157 vCPU-hours."]}}